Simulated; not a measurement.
{"material": "amorphous Hf₀.₇B₀.₃O₁.₅₉N₀.₁₈ on GaN", "family": "amorphous insulators on GaN and silicon carbide", "design": {"channel": "GaN", "host": "Hf", "guest": "B", "share": 0.3, "nitrogen": 0.1}, "what": "one cell of amorphous Hf₀.₇B₀.₃O₁.₅₉N₀.₁₈", "formula": "Hf28B12N8O62", "method": "Quenched from the melt with the learned potential PET-MAD, which also gave the vibrations, and relaxed with its cell in r²SCAN (our DFT code). The gap with vibrations is from one snapshot, so its difference from the gap at rest is noisy. A gap is at Γ. It passes over one filled level for every 20 anions, and up to as many empty ones that are spread over fewer than ten atoms. The optical permittivity is from r²SCAN in VASP.", "check_against_measurements": {"summary": "Barriers for holes were compared with 18 photoemission values from three groups, mostly of simple oxides on GaN. A change of insulator within one group's values was 0.63 eV off, against 1.03 eV for predicting no change, but among the metal oxides alone it was hardly better than predicting no change. Barriers for electrons failed the same check (1.6 eV off, no better than no change), and oxynitrides, the interface's own dipole and the other properties are unchecked.", "properties": {"barrier for holes": {"bar": "missed, with an error in a change of 0.63 eV, where 0.5 was allowed and predicting no change gives 1.03", "least_change_taken_as_resolved": "0.65 eV"}}, "failed": {"barrier for electrons": "an error in a change of 1.63 eV, against a bar of 0.50 and 1.60 for predicting no change"}}, "known_limit": "Against 12 measured cases on GaN and SiC, ten of this method's conduction edges were within about 0.8 eV, as often high as low. MgO's was about 3 eV too low, and that of an oxide of Al and Ti 1.5 eV too high. So a change in the barrier for electrons between insulators was no better than predicting none.", "caveats": ["By our own rule, a cell is partly crystallised if its cations' strongest Bragg peak is over half a perfect crystal's. Glassy ones have 0.15 to 0.4 of it, and some lie between.", "The hybrid's gaps of these glasses can miss those of real films by about 2 eV either way. Silica's is 9.9 eV against a measured 8.9 (Afanas'ev and Stesmans, 2000), and MgO's barriers on GaN are 2.3 eV for holes and 0.1 for electrons, against a measured 1.2 and 2.8 (Supardan and colleagues, 2019)."], "quench_ps": 13.8, "partly_crystallised": false, "density_g_cm3": 7.455, "optical_permittivity_zz": 3.867, "gap_ev": {"r2scan": 3.942, "hse06": 4.941, "dielectric_dependent_pbe0": 5.769, "dielectric_dependent_pbe0_with_vibrations": 5.77}, "cations": {"B": {"anions_around": 3.0, "median_bond_angstrom": 1.395}, "Hf": {"anions_around": 6.321, "median_bond_angstrom": 2.12}}, "largest_force_left_ev_angstrom": 0.053, "structure_from_learned_potential": {"lattice_angstrom": [[11.179, 0.0, 0.0], [0.0, 11.179, 0.0], [0.0, 0.0, 11.179]], "sites_fractional": [["B", 0.5338, 0.5873, 0.4664], ["O", 0.8281, 0.0765, 0.7687], ["O", 0.5845, 0.9658, 0.3371], ["B", 0.5196, 0.3781, 0.597], ["O", 0.3747, 0.9546, 0.7575], ["O", 0.872, 0.6829, 0.5498], ["O", 0.6031, 0.0604, 0.7661], ["Hf", 0.7149, 0.7375, 0.6461], ["O", 0.258, 0.7574, 0.6609], ["O", 0.9018, 0.9003, 0.8982], ["O", 0.6083, 0.6801, 0.4942], ["O", 0.1471, 0.3086, 0.1157], ["O", 0.6569, 0.7537, 0.2449], ["O", 0.6984, 0.0796, 0.0356], ["Hf", 0.1882, 0.0835, 0.4606], ["B", 0.7087, 0.6425, 0.2414], ["Hf", 0.1535, 0.3714, 0.2815], ["O", 0.4124, 0.8495, 0.5017], ["B", 0.9904, 0.8493, 0.3459], ["Hf", 0.2856, 0.4545, 0.5176], ["O", 0.4705, 0.608, 0.3602], ["B", 0.9364, 0.8573, 0.7855], ["Hf", 0.0636, 0.8673, 0.0039], ["O", 0.8692, 0.4595, 0.4519], ["Hf", 0.2041, 0.917, 0.7502], ["O", 0.5112, 0.3785, 0.141], ["O", 0.487, 0.5851, 0.0836], ["O", 0.7228, 0.2667, 0.8789], ["O", 0.3828, 0.7873, 0.2395], ["Hf", 0.0238, 0.5702, 0.4494], ["Hf", 0.5142, 0.4057, 0.3251], ["O", 0.222, 0.6123, 0.4548], ["O", 0.6758, 0.8148, 0.8233], ["O", 0.668, 0.5318, 0.2764], ["Hf", 0.9429, 0.2978, 0.5051], ["Hf", 0.9203, 0.6058, 0.9206], ["N", 0.8998, 0.7338, 0.7571], ["Hf", 0.1661, 0.4459, 0.992], ["O", 0.133, 0.1825, 0.3188], ["N", 0.5046, 0.4723, 0.5108], ["O", 0.9526, 0.1799, 0.0834], ["Hf", 0.722, 0.9876, 0.8808], ["B", 0.4492, 0.1956, 0.5056], ["O", 0.9988, 0.9311, 0.7101], ["O", 0.5586, 0.4295, 0.9508], ["B", 0.9476, 0.6835, 0.6475], ["Hf", 0.623, 0.2581, 0.0258], ["Hf", 0.6589, 0.9502, 0.1667], ["Hf", 0.3249, 0.655, 0.1094], ["O", 0.6959, 0.8443, 0.0226], ["Hf", 0.9989, 0.1249, 0.7285], ["N", 0.3003, 0.092, 0.0861], ["O", 0.4884, 0.2278, 0.3844], ["Hf", 0.1361, 0.1493, 0.0194], ["Hf", 0.4887, 0.9795, 0.6278], ["B", 0.2288, 0.2402, 0.8022], ["O", 0.2259, 0.5197, 0.1577], ["Hf", 0.2706, 0.9426, 0.181], ["O", 0.6369, 0.8864, 0.5977], ["N", 0.6137, 0.3521, 0.676], ["O", 0.0154, 0.4965, 0.2808], ["O", 0.0548, 0.6277, 0.6334], ["O", 0.3609, 0.1038, 0.5162], ["O", 0.9949, 0.9676, 0.3721], ["O", 0.7765, 0.0646, 0.2567], ["O", 0.8899, 0.2725, 0.6758], ["N", 0.1092, 0.3985, 0.4826], ["O", 0.0612, 0.7627, 0.4009], ["O", 0.4875, 0.9911, 0.1194], ["O", 0.5648, 0.1345, 0.553], ["O", 0.2389, 0.943, 0.357], ["O", 0.0404, 0.1472, 0.5498], ["Hf", 0.2357, 0.7955, 0.4842], ["O", 0.0159, 0.2264, 0.8758], ["O", 0.6303, 0.6062, 0.7181], ["Hf", 0.7093, 0.1936, 0.6803], ["Hf", 0.8897, 0.3141, 0.967], ["O", 0.9212, 0.2697, 0.3191], ["O", 0.1761, 0.9436, 0.5733], ["O", 0.7349, 0.6442, 0.9444], ["O", 0.3242, 0.3912, 0.3421], ["O", 0.1981, 0.1675, 0.718], ["O", 0.913, 0.8111, 0.256], ["O", 0.8272, 0.6258, 0.2034], ["O", 0.9787, 0.4556, 0.0317], ["O", 0.0745, 0.534, 0.8522], ["O", 0.8389, 0.4586, 0.8474], ["O", 0.2295, 0.8063, 0.0686], ["B", 0.6996, 0.7582, 0.9323], ["Hf", 0.2062, 0.624, 0.7721], ["O", 0.7689, 0.3443, 0.1075], ["N", 0.0878, 0.9937, 0.1364], ["O", 0.4818, 0.1656, 0.9928], ["N", 0.2421, 0.3017, 0.901], ["Hf", 0.9666, 0.1019, 0.2457], ["O", 0.6798, 0.3147, 0.3248], ["Hf", 0.8307, 0.4246, 0.2671], ["B", 0.9103, 0.7187, 0.1722], ["Hf", 0.6628, 0.1438, 0.3844], ["B", 0.4229, 0.0855, 0.062], ["N", 0.9692, 0.7169, 0.063], ["O", 0.1366, 0.7836, 0.8545], ["O", 0.419, 0.2983, 0.5806], ["O", 0.2811, 0.5897, 0.9414], ["B", 0.5153, 0.4719, 0.0588], ["O", 0.2909, 0.4981, 0.686], ["O", 0.1263, 0.0156, 0.8887], ["Hf", 0.6663, 0.4653, 0.809], ["Hf", 0.5148, 0.7946, 0.3647], ["O", 0.783, 0.1738, 0.5082]]}, "structure_after_r2scan": {"lattice_angstrom": [[11.048, -0.031, -0.271], [-0.031, 10.997, -0.1], [-0.271, -0.1, 11.432]], "sites_fractional": [["B", 0.5387, 0.5834, 0.4607], ["O", 0.8344, 0.0903, 0.7824], ["O", 0.5811, 0.9665, 0.3315], ["B", 0.524, 0.378, 0.5926], ["O", 0.3788, 0.9587, 0.7546], ["O", 0.8702, 0.6817, 0.5495], ["O", 0.6082, 0.0617, 0.7608], ["Hf", 0.7145, 0.7371, 0.6452], ["O", 0.2627, 0.7543, 0.6678], ["O", 0.9045, 0.9017, 0.8947], ["O", 0.6162, 0.6774, 0.4894], ["O", 0.1387, 0.3128, 0.1182], ["O", 0.6569, 0.7565, 0.2437], ["O", 0.6951, 0.0784, 0.0367], ["Hf", 0.1756, 0.0737, 0.4578], ["B", 0.7094, 0.6441, 0.2365], ["Hf", 0.1458, 0.3678, 0.2838], ["O", 0.4158, 0.8431, 0.503], ["B", 0.9932, 0.8491, 0.3446], ["Hf", 0.2861, 0.4473, 0.5224], ["O", 0.4723, 0.6027, 0.3554], ["B", 0.9383, 0.8597, 0.784], ["Hf", 0.0695, 0.8661, 0.0016], ["O", 0.8675, 0.4566, 0.4494], ["Hf", 0.2068, 0.9169, 0.752], ["O", 0.5062, 0.3807, 0.1373], ["O", 0.4945, 0.5917, 0.086], ["O", 0.7132, 0.267, 0.8827], ["O", 0.3867, 0.7878, 0.2428], ["Hf", 0.0212, 0.5689, 0.4522], ["Hf", 0.5052, 0.4021, 0.3203], ["O", 0.2226, 0.6082, 0.4614], ["O", 0.6756, 0.8194, 0.8189], ["O", 0.6705, 0.5338, 0.2755], ["Hf", 0.9413, 0.2937, 0.5048], ["Hf", 0.9205, 0.6046, 0.916], ["N", 0.9015, 0.7348, 0.7529], ["Hf", 0.1649, 0.4478, 0.996], ["O", 0.1294, 0.1785, 0.3177], ["N", 0.51, 0.4685, 0.5047], ["O", 0.9479, 0.1744, 0.0792], ["Hf", 0.7264, 0.9938, 0.882], ["B", 0.4461, 0.1923, 0.5024], ["O", 0.9991, 0.9373, 0.7137], ["O", 0.5547, 0.4327, 0.9526], ["B", 0.948, 0.682, 0.647], ["Hf", 0.6162, 0.2581, 0.0242], ["Hf", 0.6554, 0.9443, 0.1622], ["Hf", 0.33, 0.6585, 0.1095], ["O", 0.6957, 0.8428, 0.0177], ["Hf", 0.0057, 0.1349, 0.7342], ["N", 0.303, 0.1017, 0.1073], ["O", 0.4827, 0.2245, 0.3845], ["Hf", 0.1385, 0.1497, 0.0264], ["Hf", 0.4879, 0.981, 0.6276], ["B", 0.2373, 0.2471, 0.8192], ["O", 0.2271, 0.5275, 0.1572], ["Hf", 0.274, 0.9443, 0.1905], ["O", 0.6388, 0.8884, 0.5936], ["N", 0.6154, 0.3527, 0.6775], ["O", 0.0104, 0.4985, 0.2831], ["O", 0.056, 0.6243, 0.6359], ["O", 0.3552, 0.1009, 0.5133], ["O", 0.0032, 0.9707, 0.3714], ["O", 0.774, 0.0605, 0.2568], ["O", 0.895, 0.2771, 0.674], ["N", 0.1084, 0.394, 0.4819], ["O", 0.0567, 0.7605, 0.4055], ["O", 0.4828, 0.9819, 0.114], ["O", 0.5644, 0.1333, 0.5498], ["O", 0.2371, 0.9315, 0.3607], ["O", 0.0422, 0.1462, 0.5558], ["Hf", 0.238, 0.791, 0.4928], ["O", 0.0221, 0.2392, 0.8832], ["O", 0.6245, 0.6071, 0.7122], ["Hf", 0.7128, 0.1953, 0.6783], ["Hf", 0.8852, 0.3124, 0.9667], ["O", 0.9197, 0.2661, 0.318], ["O", 0.1757, 0.9406, 0.5773], ["O", 0.7309, 0.6429, 0.9327], ["O", 0.3176, 0.389, 0.3432], ["O", 0.2005, 0.1798, 0.7306], ["O", 0.9173, 0.8152, 0.249], ["O", 0.8243, 0.6279, 0.1916], ["O", 0.9751, 0.4604, 0.0278], ["O", 0.0743, 0.5329, 0.8525], ["O", 0.8332, 0.4556, 0.8444], ["O", 0.2386, 0.813, 0.0663], ["B", 0.6977, 0.7604, 0.9247], ["Hf", 0.2087, 0.6195, 0.7747], ["O", 0.7692, 0.3435, 0.1063], ["N", 0.0895, 0.9927, 0.1349], ["O", 0.4744, 0.1576, 0.9915], ["N", 0.2547, 0.3048, 0.9198], ["Hf", 0.9608, 0.0994, 0.2379], ["O", 0.6732, 0.3089, 0.3162], ["Hf", 0.8263, 0.4229, 0.2654], ["B", 0.9106, 0.7203, 0.165], ["Hf", 0.6581, 0.1401, 0.3829], ["B", 0.4191, 0.0843, 0.0664], ["N", 0.9697, 0.7186, 0.0601], ["O", 0.14, 0.7829, 0.8527], ["O", 0.4194, 0.2979, 0.5759], ["O", 0.2838, 0.5894, 0.9437], ["B", 0.5148, 0.4752, 0.0584], ["O", 0.2932, 0.4928, 0.6879], ["O", 0.1352, 0.0201, 0.8918], ["Hf", 0.6581, 0.472, 0.8134], ["Hf", 0.5201, 0.7955, 0.3684], ["O", 0.7817, 0.172, 0.5082]]}, "run_times": ["r²SCAN and HSE06 on the channel's crystal in our DFT code (4 atoms): 11 s on 16 vCPUs (Intel Xeon).", "melt, quench and vibrations of the glass with PET-MAD, 6 runs (110 atoms): 1,158 to 2,225 s each on 4 vCPUs (AMD EPYC, Intel Xeon).", "r²SCAN relaxation of the glass in our DFT code, 6 runs (110 atoms): 190 to 702 s each on 16 vCPUs (AMD EPYC, Intel Xeon).", "levels of the glass in our DFT code, once with HSE06 and twice with dielectric-dependent PBE0, 6 runs (110 atoms): 440 to 835 s each on 16 vCPUs (AMD EPYC, Intel Xeon).", "melt and quench of the insulator on the channel with PET-MAD, 10 runs (287 atoms): 635 to 1,714 s each on 16 vCPUs (AMD EPYC, Intel Xeon).", "r²SCAN relaxation of the stack in our DFT code, 10 runs (377 atoms): 452 to 825 s each on 16 vCPUs (AMD EPYC, Intel Xeon)."]}